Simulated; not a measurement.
{"formula": "CsMnIn2Cl5", "space_group": "I4/mcm", "property": "Bader charges", "method": {"name": "r²SCAN+U+rVV10 (U = 1.7 eV on Mn), with Bader's analysis of the density", "program": "our DFT code", "known_error": "In our tests on over 100 crystals, our DFT code's and VASP's mean charges of an element differed by 0.01 e in the median, and by about 0.3 e at most, in perchlorates, where our DFT code's match a calculation with all the electrons."}, "notes": ["A Bader charge is not an oxidation state: in a salt it's usually smaller, and in an alloy it also counts how the atoms share the space.", "Our own script averages the atoms' charges, and gives any maximum of the density on a bond between two like atoms of a non-metal or metalloid to those atoms.", "The remaining notes are on the crystal's structure and ground state.", "In our tests on five chlorides and bromides, the gap in r²SCAN with a U was up to 1.5 eV too narrow.", "r²SCAN+U+rVV10 can choose the wrong magnetic order, or give one to a crystal that really has none."], "values": {"mean_charges_e": {"Cs": 0.86, "Mn": 1.39, "In": 0.8, "Cl": -0.77}, "mean_basin_volumes_Å3": {"Cs": 34.8, "Mn": 13.7, "In": 28.9, "Cl": 31.3}}, "structure": {"cell": {"a": 8.435, "c": 14.776}, "sites": [["Cs", "4a", 0, 0, 0.25], ["Mn", "4b", 0, 0.5, 0.25], ["In", "8h", 0.1647, 0.6647, 0], ["Cl", "4c", 0, 0, 0], ["Cl", "16l", 0.1548, 0.6548, 0.3499]], "relaxed_in": "r²SCAN+U+rVV10 (U = 1.7 eV on Mn)", "starting_structure": "a calculated one from the Alexandria database"}, "ground_state": {"method": "r²SCAN+U+rVV10", "program": "our DFT code", "energy_above_hull_meV_per_atom": 53, "magnetic_order": "antiferromagnetic"}, "run_times": {"this_property": ["Our DFT code, r²SCAN+U+rVV10 single point with Bader charges (18 atoms, 75 k-points, spin-polarised): 1.8 min on 16 vCPUs (Intel Xeon)."]}}